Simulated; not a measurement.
{"formula": "LiPaI6", "space_group": "C2", "property": "refractive index and optical absorption", "method": {"name": "r²SCAN+rVV10 by independent particles, moved to HSE06's gap, without excitons, local fields, phonons or spin–orbit coupling", "program": "dft", "known_error": "In our tests on 54 crystals with direct gaps over 1.2 eV, it missed the refractive index measured below the gap by 3% on average, while Abbe numbers were about a quarter too high, and absorption near the edge was often only half the measured."}, "notes": ["If p, d or f levels of Pa and I form a band edge, spin–orbit coupling mixes them, which can brighten a weak or forbidden transition, though not one that parity forbids. r²SCAN+rVV10 misplaces the f levels of Pa, so the transitions from or to them are unreliable.", "The onsets share the error of HSE06's gap. In our three tests on gaps that end in an empty f level, HSE06 without spin–orbit coupling lay 0 to 1.1 eV above the measured optical gap.", "Coordinates of k are in the reciprocal axes of the conventional cell.", "The remaining notes are on the crystal's structure and ground state.", "Few compounds of Pa have been made, so a missing competing phase is likelier than usual.", "Where empty 5f levels set the gap, that in r²SCAN+rVV10 can be far narrower than a hybrid functional's, and we haven't tested it against measurement.", "With spin–orbit coupling a gap in r²SCAN+rVV10 is usually too narrow, so it needn't be nearer the real one than the gap without."], "caution": "Some of these results are doubtful; see the notes after them.", "values": {"refractive_index_at_long_wavelengths": 2.19, "electronic_permittivity": 4.78, "refractive_index_at_589_nm": 2.38, "refractive_index_at_589_nm_by_polarisation": {"at 9° from a": 2.35, "along b": 2.39, "nearly perpendicular to the ab plane": 2.39}, "birefringence_at_long_wavelengths": 0.025, "birefringence_at_589_nm": 0.041, "abbe_number": null, "onset_of_direct_absorption_at_1_per_μm_eV": 2.69, "onset_above_band_gap_eV": 0.26, "onset_of_direct_absorption_at_10_per_μm_eV": 2.84, "direct_absorption_at_589_nm_per_μm": 0, "efficiency_of_an_ideal_solar_cell_0.5_μm_thick_by_direct_absorption_percent": 8.5}, "structure": {"cell": {"a": 7.367, "b": 12.679, "c": 7.268, "beta": 109.24}, "sites": [["Li", "2a", 0, 0, 0], ["Pa", "2b", 0, 0.1475, 0.5], ["I", "4c", 0.2377, 0.9814, 0.7535], ["I", "4c", 0.2418, 0.3087, 0.7499], ["I", "4c", 0.2457, 0.6453, 0.7392]], "relaxed_in": "r²SCAN+rVV10", "starting_structure": "a guess, made by putting other elements into another crystal's structure, and relaxing or resizing it with learned potentials"}, "ground_state": {"method": "r²SCAN+rVV10", "program": "dft", "energy_above_hull_meV_per_atom": 0, "magnetic_order": "none"}, "notes_on_the_results": {"notes": ["Every transition is moved up by 1.00 eV, which makes the least direct gap 2.46 eV, as in HSE06. The band gap in HSE06 is 2.43 eV, and without phonons nothing is absorbed between the two.", "The transition across r²SCAN+rVV10's least direct gap, at the zone-boundary point k = (0, 1, 0), is forbidden or nearly so: its Kane energy 2|p|²/m is under 0.01 eV. The first transition at that point whose mean Kane energy is 1 eV or more lies 2.25 eV higher.", "The polarisations' onsets lie close together: their spread, from where one reaches 1 per μm to where all do, is 0.05 eV.", "Up to 9 eV, the mean ε₂, smoothed by 0.1 eV, has peaks of 4.5 at 3.1 eV, 7.7 at 5.5 eV and 7.0 at 8.5 eV.", "The mean index rises by 0.2679 from 656 to 486 nm, for an Abbe number of 5.1, which doesn't count, since the crystal absorbs at or near those wavelengths.", "Sunlight (AM1.5G) offers 7.1 mA/cm² above the band gap of 2.43 eV, of which a film 500 nm thick on a mirror, with no reflection at its front, absorbs 4.4. With only the radiative loss of a perfect absorber with that gap, a film's efficiency would be 8.5%.", "Spin–orbit coupling, which is left out, narrows the least direct gap by 0.25 eV, and may move the onsets by as much.", "The remaining notes are on the crystal's structure and ground state.", "The crystal's relaxation moved far from the starting structure.", "The crystal's strongest bonds, judged by their lengths, formed chains before its relaxation, and now form a three-dimensional network."]}, "run_times": {"this_property": ["HSE06 single point with band energies (8 atoms, 60 k-points, bands at 4 k-points): 4.0 min on 16 vCPUs (Intel Xeon).", "r²SCAN+rVV10 single point with independent-particle optics (8 atoms, 60 k-points, 30-point k-mesh for the optics, 125 bands, k·p interpolation between the k-points): 55 s on 4 vCPUs (AMD EPYC).", "r²SCAN+rVV10 single point with independent-particle optics (8 atoms, 60 k-points, 1 k-point for the optics, 27 empty bands): 37 s on 4 vCPUs (AMD EPYC).", "Together these used 70 vCPU-minutes."]}}